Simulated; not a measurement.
{"formula": "B6O", "space_group": "R-3m", "property": "relaxed structure and ground state", "method": {"name": "RPBE", "program": "dft", "in_general": "The crystal is relaxed with density functional theory in a plane-wave PAW code, using RPBE, a GGA functional, with spin. DFT starts from a learned potential's guess (PET-MAD or PET-OMat) where that lies near the starting structure, and from the starting structure too where the guess goes far. A few collinear magnetic orders are tried wherever a moment survives, and the relaxation keeps the starting symmetry unless such an order lowers it. All this is at 0 K, for perfectly ordered crystals, without zero-point energy, spin–orbit coupling, a Hubbard U or long-range dispersion forces."}, "structure": {"cell": {"a": 5.423, "c": 12.406}, "sites": [["B", "18h", 0.1103, 0.8897, 0.3874], ["B", "18h", 0.1585, 0.8415, 0.1406], ["O", "6c", 0, 0, 0.1223]], "relaxed_in": "RPBE", "starting_structure": "a measured one from the Crystallography Open Database", "before_relaxation": {"space_group": "R-3m", "cell": {"a": 5.374, "c": 12.331}, "sites": [["B", "18h", 0.1123, 0.8877, 0.3877], ["B", "18h", 0.152, 0.848, 0.138], ["O", "6c", 0, 0, 0.125]]}}, "values": {"volume_Å3_per_atom": 7.52, "density_g_per_cm3": 2.55, "formation_energy_eV_per_atom": -0.657, "band_gap_eV": 1.82, "least_direct_gap_eV": 1.82, "magnetic_order": "none"}, "measured": ["Measured at an unlisted temperature: a = 5.374 Å and c = 12.331 Å (AIP Conference Proceedings 231, 201, 1991; COD 1540089). The relaxed volume is 2.5% larger. In the measured cell, the relaxed fractional coordinates put every atom within 0.07 Å of its measured place."], "notes_on_the_results": {"notes": ["Relaxed B₆O: space group R-3m, 14 atoms in the primitive cell, 7.52 Å³ per atom, 2.55 g/cm³", "Neighbours: B1 has 6 B (1 at 1.71, 4 at 1.79 and 1 at 1.82 Å). B2 has 1 O at 1.51 Å and 5 B (2 at 1.77, 2 at 1.79 and 1 at 1.82 Å). O has 3 B at 1.51 Å.", "Formation energy: −0.657 eV per atom, from α-rhombohedral B (space group R-3m) and O₂ molecules.", "Magnetism: no moments survive from a start with parallel spins.", "Band gap (RPBE): 1.82 eV, direct, at the zone-boundary point k = (0, 0, 1.5). Here k is in the reciprocal axes of the conventional cell."]}, "run_times": {"this_calculation": ["RPBE single point, 2 runs (14 atoms): 8 s (108 k-points, spin-polarised) and 8 s (7×7×7 k-mesh) on 4 vCPUs (AMD EPYC).", "RPBE relaxation (14 atoms, 108 k-points, 7 steps): 10 s on 4 vCPUs (AMD EPYC).", "RPBE single point with band energies, 2 runs (14 atoms, 108 k-points): 5 s (bands at 8 k-points) and 9 s (bands at 66 k-points) on 4 vCPUs (AMD EPYC).", "Together these used 2.7 vCPU-minutes."]}}